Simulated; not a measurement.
{"formula": "CoPtRuO6", "space_group": "P-31c", "property": "Mössbauer parameters", "of": {"nucleus": "99Ru"}, "method": {"name": "r²SCAN", "program": "dft", "known_error": "In our tests its isomer shifts missed 11 measured ones by 0.06 mm/s on average, of a range of 1.9."}, "notes": ["The parameters are for atoms at rest. Velocities are for the γ ray of 89.4 keV. They are calculated without the U, on the structure and in the magnetic order that r²SCAN+U gave. The coupling is eQVzz, for the excited level's tabulated quadrupole moment Q of +231 mb (Stone, IAEA, INDC(NDS)-0833, 2021).", "The hyperfine field rests on the calculated magnetic order, leaves out its orbital and dipolar parts, which can be as large, and isn't given as a value. In our tests on two oxides, with parallel spins, it was 0.9 and 2.9 times the measured one.", "The isomer shift is against Ru metal, from the density at the nucleus by a straight line that is fitted to the measured shifts of 11 sites. Four of those are complex ions, which we calculated in salts of our own choice. We haven't compared this nucleus's calculated couplings with measured ones.", "Spin–orbit coupling is left out, which can move the gradients at and beside Pt. In our tests it moved some heavy elements' by next to nothing, and Bi's in Bi₂Se₃ by over half.", "The gradients are those of the magnetic state, whose order, uneven filling of the orbitals or slight distortion can give a site a gradient or an asymmetry that the structure's symmetry forbids.", "The gradient at Ru depends on how its open d shell is filled, which spin–orbit coupling, left out here, can change. In our tests on four salts of Fe with nearly degenerate d orbitals, the splittings were mostly 1.6 to 3 times too large.", "The remaining notes are on the crystal's structure and ground state.", "The magnetic orders were compared without spin–orbit coupling, which is strong on Ru, and can change which is lowest.", "r²SCAN+U can choose the wrong magnetic order, or give one to a crystal that really has none."], "caution": "The crystal's structure or ground state is in some doubt; see the notes after the results.", "structure": {"cell": {"a": 5.077, "c": 8.609}, "sites": [["Co", "2b", 0, 0, 0], ["Pt", "2c", "1/3", "2/3", 0.25], ["Ru", "2d", "2/3", "1/3", 0.25], ["O", "12i", 0.006, 0.3506, 0.6274]], "relaxed_in": "r²SCAN+U (U = 2.3 eV on Co)", "starting_structure": "a calculated one from the Alexandria database"}, "values": {"sites": {"Ru": {"isomer_shift_mm_per_s": 0.07, "quadrupole_coupling_mm_per_s": 0.34, "Vzz_1e21_V_per_m2": 4.42, "asymmetry": 0, "Vzz_axis": "along c", "contact_hyperfine_field_T": null}}}, "ground_state": {"method": "r²SCAN+U", "program": "dft", "energy_above_hull_meV_per_atom": 88, "magnetic_order": "ferrimagnetic", "kind_of_order_is_decided_in_this_method": false}, "notes_on_the_results": {"notes": ["At Ru the calculation gives a contact hyperfine field of +44.8 T, counted as positive along the crystal's net spin moment.", "By Löwdin's projections, Ru's d orbitals hold 5.98 electrons, and dxy + dx²−y² − (dxz + dyz)/2 − dz² is +0.02, with z along the axis of Vzz. These counts move charge from anions to cations, so they compare only between sites with like neighbours, and to about 0.03 electron. A positive imbalance makes Vzz more positive, but uneven p orbitals, which aren't counted, often outweigh it.", "The remaining notes are on the crystal's structure and ground state.", "The magnetic order is undecided, since the lowest states are too close to rank with confidence.", "The electrons with a U may settle in several states, and this is the lowest that a search found in this cell.", "The crystal comes out as a metal with its U, which suits insulators: a U favours moments, and an order of charges or orbitals that would open a gap can be missed."]}, "run_times": {"this_property": ["r²SCAN single point (18 atoms, 48 k-points, spin-polarised): 28 s on 4 vCPUs (AMD EPYC).", "r²SCAN single point, 2 runs (18 atoms, 600 k-points, spin-polarised): 36 to 45 s each on 16 vCPUs (AMD EPYC).", "r²SCAN single point with electric field gradients, 2 runs (18 atoms, spin-polarised): 44 s (600 k-points) and 62 s (1,296 k-points) on 16 vCPUs (AMD EPYC).", "Together these used 52 vCPU-minutes."]}}